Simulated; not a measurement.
{"formula": "AgMnAsS3", "space_group": "P4_322", "property": "Bader charges", "method": {"name": "r²SCAN, with Bader's analysis of the density", "program": "our DFT code", "known_error": "In our tests on over 100 crystals, our DFT code's and VASP's mean charges of an element differed by 0.01 e in the median, and by about 0.3 e at most, in perchlorates, where our DFT code's match a calculation with all the electrons."}, "notes": ["Sites are numbered by element in the order of the structure's list, and are given only where an element's atoms differ by 0.05 e or more.", "A Bader charge is not an oxidation state: in a salt it's usually smaller, and in an alloy it also counts how the atoms share the space.", "Our own script averages the atoms' charges, and gives any maximum of the density on a bond between two like atoms of a non-metal or metalloid to those atoms.", "The remaining notes are on the crystal's structure and ground state.", "r²SCAN can choose the wrong magnetic order, or give one to a crystal that really has none."], "caution": "The crystal's structure or ground state is in some doubt; see the notes after the results.", "values": {"mean_charges_e": {"Ag": 0.48, "Mn": 1.27, "As": 0.88, "S": -0.88}, "charges_of_unlike_sites_e": {"S1": -0.82, "S2": -1.0, "S3": -0.82}, "mean_basin_volumes_Å3": {"Ag": 19.4, "Mn": 12.0, "As": 17.8, "S": 23.2}}, "structure": {"cell": {"a": 5.38, "c": 32.871}, "sites": [["Ag", "8d", 0.2272, 0.2574, 0.4678], ["Mn", "4c", 0.2904, 0.2904, 0.625], ["Mn", "4c", 0.7922, 0.7922, 0.625], ["As", "8d", 0.2376, 0.2574, 0.3], ["S", "8d", 0.1607, 0.2085, 0.0497], ["S", "8d", 0.1947, 0.3068, 0.3698], ["S", "8d", 0.2926, 0.3426, 0.5491]], "relaxed_in": "r²SCAN", "starting_structure": "a calculated one from the Materials Cloud three-dimensional crystals database, as copied in the data set Massive Atomic Diversity"}, "ground_state": {"method": "r²SCAN", "program": "our DFT code", "energy_above_hull_meV_per_atom": 21, "magnetic_order": "antiferromagnetic"}, "notes_on_the_results": {"notes": ["The remaining notes are on the crystal's structure and ground state.", "Without a U, the gap in r²SCAN of a compound with moments on an open d shell can be several times too narrow."]}, "run_times": {"this_property": ["Our DFT code, r²SCAN single point with Bader charges (96 atoms, 32 k-points, spin-polarised): 8.4 min on 16 vCPUs (AMD EPYC)."]}}